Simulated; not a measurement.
{"material": "amorphous La₀.₇B₀.₃O₁.₅ on GaN", "family": "amorphous insulators on GaN and silicon carbide", "design": {"channel": "GaN", "host": "La", "guest": "B", "share": 0.3, "nitrogen": 0}, "what": "band alignment of amorphous La₀.₇B₀.₃O₁.₅ on GaN(0001)", "method": "The line-up is the mean of 10 stacks in r²SCAN, and the insulator's edges are the median of 6 vibrating cells in dielectric-dependent PBE0. All were quenched with the learned potential PET-MAD. The channel's edges are HSE06's, with spin–orbit coupling. The code is our DFT code, but for the channel's lattice and spin–orbit shift and the permittivity, which are VASP's. The interfaces are abrupt, with no interlayer. A stack has a gap if r²SCAN gives it over 0.3 eV at its one k-point. The others are averaged in, and the barriers are unsound if they are the majority. The optical permittivity is from r²SCAN in VASP.", "check_against_measurements": {"summary": "Barriers for holes were compared with 18 photoemission values from three groups, mostly of simple oxides on GaN. A change of insulator within one group's values was 0.63 eV off, against 1.03 eV for predicting no change, but among the metal oxides alone it was hardly better than predicting no change. Barriers for electrons failed the same check (1.6 eV off, no better than no change), and oxynitrides, the interface's own dipole and the other properties are unchecked.", "properties": {"barrier for holes": {"bar": "missed, with an error in a change of 0.63 eV, where 0.5 was allowed and predicting no change gives 1.03", "least_change_taken_as_resolved": "0.65 eV"}}, "failed": {"barrier for electrons": "an error in a change of 1.63 eV, against a bar of 0.50 and 1.60 for predicting no change"}}, "known_limit": "Against 12 measured cases on GaN and SiC, ten of this method's conduction edges were within about 0.8 eV, as often high as low. MgO's was about 3 eV too low, and that of an oxide of Al and Ti 1.5 eV too high. So a change in the barrier for electrons between insulators was no better than predicting none.", "caveats": ["By our own rule, a cell is partly crystallised if its cations' strongest Bragg peak is over half a perfect crystal's. Glassy ones have 0.15 to 0.4 of it, and some lie between.", "The hybrid's gaps of these glasses can miss those of real films by about 2 eV either way. Silica's is 9.9 eV against a measured 8.9 (Afanas'ev and Stesmans, 2000), and MgO's barriers on GaN are 2.3 eV for holes and 0.1 for electrons, against a measured 1.2 and 2.8 (Supardan and colleagues, 2019)."], "against_photoemission": "This very pair wasn't compared. In the check's La₂O₃ on GaN, the barrier for holes is 0.97 eV below one group's measured value. This design may miss by another amount.", "percent_of_stacks_with_a_gap": 100.0, "channel_gap_ev": 3.154, "values": {"electron_barrier_ev": 2.053, "hole_barrier_ev": 0.795, "insulator_gap_ev": 6.001, "density_g_cm3": 5.44, "optical_permittivity": 3.713}, "standard_errors_of_sampling": {"electron_barrier_ev": 0.153, "hole_barrier_ev": 0.153, "insulator_gap_ev": 0.096, "density_g_cm3": 0.031, "optical_permittivity": 0.017}, "partly_crystallised_but_counted_with_the_rest": {"stacks": "0 of 10", "cells_of_the_glass": "0 of 6"}, "definitions": "The barrier for holes is the channel's valence edge less the insulator's, and that for electrons is the insulator's conduction edge less the channel's. By our own rule, the glass's valence edge passes over one filled level for every 20 anions, which in oxides usually puts it 0.2 to 0.7 eV under the highest, and with nitrogen can put it further. Its conduction edge passes over up to as many empty levels that are spread over fewer than ten atoms.", "run_times": ["r²SCAN and HSE06 on the channel's crystal in our DFT code (4 atoms): 11 s on 16 vCPUs (Intel Xeon).", "melt, quench and vibrations of the glass with PET-MAD, 6 runs (100 atoms): 1,218 to 2,133 s each on 4 vCPUs (AMD EPYC, Intel Xeon).", "r²SCAN relaxation of the glass in our DFT code, 6 runs (100 atoms): 133 to 934 s each on 16 vCPUs (AMD EPYC, Intel Xeon).", "levels of the glass in our DFT code, once with HSE06 and twice with dielectric-dependent PBE0, 6 runs (100 atoms): 219 to 405 s each on 16 vCPUs (AMD EPYC, Intel Xeon).", "melt and quench of the insulator on the channel with PET-MAD, 10 runs (277 atoms): 961 to 1,580 s each on 16 vCPUs (AMD EPYC, Intel Xeon).", "r²SCAN relaxation of the stack in our DFT code, 10 runs (367 atoms): 563 to 1,688 s each on 16 vCPUs (Intel Xeon)."]}